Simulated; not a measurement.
{"formula": "Sr6Bi2Ga12O27", "space_group": "R3", "property": "refractive index and optical absorption", "method": {"name": "r²SCAN by independent particles, moved to HSE06's gap, without excitons, local fields, phonons or spin–orbit coupling", "program": "dft", "known_error": "In our tests on 54 crystals with direct gaps over 1.2 eV, it missed the refractive index measured below the gap by 3% on average, while Abbe numbers were about a quarter too high, and absorption near the edge was often only half the measured."}, "notes": ["If p, d or f levels of Bi form a band edge, spin–orbit coupling mixes them, which can brighten a weak or forbidden transition, though not one that parity forbids, and can shrink the spread between polarisations.", "The onsets share the error of HSE06's gap. In our tests on 56 compounds of Tl, Pb or Bi, HSE06 without spin–orbit coupling missed the measured gap by 0.5 eV on average, and was usually too wide.", "Coordinates of k are in the reciprocal axes of the conventional cell.", "The remaining notes are on the crystal's structure and ground state.", "With spin–orbit coupling a gap in r²SCAN is usually too narrow, so it needn't be nearer the real one than the gap without."], "caution": "Some of these results are doubtful; see the notes after them.", "structure": {"cell": {"a": 18.149, "c": 7.254}, "sites": [["Sr", "9b", 0.0837, 0.5226, 0], ["Sr", "9b", 0.1943, 0.7768, 0.816], ["Bi", "3a", 0, 0, 0.0135], ["Bi", "3a", 0, 0, 0.4271], ["Ga", "9b", 0.0218, 0.2821, 0.9594], ["Ga", "9b", 0.072, 0.6874, 0.1804], ["Ga", "9b", 0.0751, 0.875, 0.7829], ["Ga", "9b", 0.1948, 0.0745, 0.7008], ["O", "9b", 0, 0.088, 0.2238], ["O", "9b", 0.0152, 0.7395, 0.2696], ["O", "9b", 0.0329, 0.1494, 0.6213], ["O", "9b", 0.0494, 0.5909, 0.3052], ["O", "9b", 0.0685, 0.3901, 0.8704], ["O", "9b", 0.0741, 0.5172, 0.6346], ["O", "9b", 0.1278, 0.3862, 0.5053], ["O", "9b", 0.1498, 0.1196, 0.8705], ["O", "9b", 0.187, 0.7656, 0.1739]], "relaxed_in": "r²SCAN", "starting_structure": "a guess, made by putting other elements into another crystal's structure, and relaxing or resizing it with learned potentials"}, "values": {"refractive_index_at_long_wavelengths": 1.82, "electronic_permittivity": 3.32, "refractive_index_at_589_nm": 1.86, "refractive_index_at_589_nm_by_polarisation": {"across c": 1.86, "along c": 1.87}, "birefringence_at_long_wavelengths": 0.012, "birefringence_at_589_nm": 0.012, "abbe_number": 32, "onset_of_direct_absorption_at_1_per_μm_eV": 4.81, "onset_above_band_gap_eV": 0.36, "onset_of_direct_absorption_at_10_per_μm_eV": 4.88, "direct_absorption_at_589_nm_per_μm": 0, "efficiency_of_an_ideal_solar_cell_0.5_μm_thick_by_direct_absorption_percent": 0.0}, "ground_state": {"method": "r²SCAN", "program": "dft", "energy_above_hull_meV_per_atom": 0, "magnetic_order": "none"}, "notes_on_the_results": {"notes": ["Every transition is moved up by 0.81 eV, which makes the least direct gap 4.46 eV, as in HSE06. That is also its band gap, to within 0.02 eV.", "The transition across r²SCAN's least direct gap, at a point near k = (0.17, 0.17, 0), is forbidden or nearly so: its Kane energy 2|p|²/m is under 0.01 eV. The first transition at that point whose mean Kane energy is 1 eV or more lies 0.65 eV higher.", "Direct absorption that is under 1 per μm, but can still matter in a thick piece, begins at the least direct gap of 4.46 eV.", "Some polarisation reaches 1 per μm at 4.80 eV, and at 4.90 eV all of them do, a spread of 0.10 eV. By axis, it is first reached at 4.80 eV across c and 4.90 eV along c.", "Up to 11 eV, the mean ε₂, smoothed by 0.1 eV, has peaks of 2.8 at 6.1 eV, 2.4 at 7.1 eV and 3.0 at 10.4 eV.", "Spin–orbit coupling, which is left out, narrows the least direct gap by 0.30 eV, and may move the onsets by as much.", "The remaining notes are on the crystal's structure and ground state.", "The ground state's band edges weren't searched for again with spin–orbit coupling, so its gap with that may be too wide.", "Without spin–orbit coupling, a wide gap in r²SCAN of an oxide of Bi is typically within about 10% of the measured edge of absorption."]}, "run_times": {"this_property": ["HSE06 single point with band energies (47 atoms, 7 k-points, bands at 5 k-points): 2.6 min on 16 vCPUs (AMD EPYC).", "r²SCAN single point with independent-particle optics (47 atoms, 32 k-points, 379 bands, k·p interpolation between the k-points): 94 s on 16 vCPUs (AMD EPYC).", "r²SCAN single point with independent-particle optics (47 atoms, 32 k-points, 1 k-point for the optics, 112 empty bands): 42 s on 16 vCPUs (AMD EPYC).", "Together these used 79 vCPU-minutes."]}}